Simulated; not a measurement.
{"material": "GaN with Sc on 16.7% of the cation sites, as a (0001) film at -3% biaxial strain", "wanted": "its permittivity, stiffness and piezoelectric constants", "series": ["GaN with n Sc on cation sites, in a cell of 48 formula units, as a film at -3% strain: the number n changes", "GaN with 8 Sc on cation sites, in a cell of 48 formula units, as a film: the strain changes", "GaN with 8 X on cation sites, in a cell of 48 formula units, as a film at -3% strain: the element X changes"], "method": "Plane-wave PAW DFT in our DFT code, at 0 K, in a neutral periodic cell of 48 formula units, Ga40Sc8N48, with a smooth cutoff centred at 570 eV (510 in HSE06). Structures were searched with the learned potential PET-MAD, and relaxed on the forces of r²SCAN+rVV10. The cations are in one fixed quasi-random arrangement. The film is a bulk cell with no surfaces, whose plane is held at this strain from the same composition's stress-free wurtzite phase (positive is tensile). Its height is free. Values in r²SCAN, PBEsol and LDA are each relaxed again in that functional, on its own lattice. Gaps are between the last filled and the first empty level on four k-points that include Γ, after a search for lower electronic states, and HSE06's are on the r²SCAN+rVV10 structures. Optical permittivities and Born charges are by perturbation theory, on k-points that our DFT code refines. The ions' harmonic response, the stiffness and the Berry phases are by finite differences on a shifted 2×2×2 k-mesh.", "definitions": "Permittivities are relative and at fixed strain, stiffnesses are at fixed field, and piezoelectric constants are the proper ones. All are those of one domain, with no part from moving walls, hopping defects or a change of phase. Axis 3 is c, from a cation to the anion that it bonds along c, and the tensors are averaged about it. d33f = e33/C33 and e31f = e31 − e33·C13/C33 are a clamped film's, kt² = e33²/(e33² + ε₀·ε33·C33), and the sound speed is the longitudinal one at open circuit. Stiffnesses are the slopes of the stress in the strained state, and C13 is that of σ3. The effective polar frequency is that at which one vibration with all the Born charges' strength would give the ions' part of the permittivity. The shifts are means along axis 3, for a field or a strain along it, and linearity is tested only there. Coordinations are Hoppe's effective ones.", "known_errors": ["Mean errors of r²SCAN+rVV10 against measurements at room temperature, with marks that were set beforehand: undoped wurtzites' stiffness, 5% on 15 values (mark 10%); undoped wurtzites' piezoelectric constants, 17% on 6 values (mark 20%); undoped wurtzites' static permittivity, 8% on 5 values (mark 15%); d33 in wurtzite alloys other than AlScN, 57% on 4 values (mark 30%), which misses; their gain in d33, 37% on 6 changes with doping (mark 50%); wurtzites' optical permittivity, 12% on 11 values (mark 10%) and 37% on 5 changes with doping (mark 50%), which misses.", "For GaN alone, the sizes were off by these amounts: static permittivity +0 to +1% (2 values); stiffness −2 to +5% (5 values); optical permittivity +1% (1 value).", "Most alloys' measured values are films' or resonators', and laboratories differ by up to about half, so that error may not all be the method's. Strained films, GaN's piezoelectric constants and hosts other than AlN, GaN and ZnO weren't checked against measurements.", "Against denser k-meshes, in three alloys, the semilocal permittivities, stiffnesses and e33 moved by 0.2% at most, and the shears' e by under 2%.", "In 8 polar cells VASP, along our DFT code's patterns of shifts, differed on average by 12.6% in the ions' part of ε33, 1.2% in e33 and 0.3% in C33.", "In 12 nitride alloys, the standard deviation between two or three quasi-random arrangements was 0 to 8% in e33, 1 to 12% in d33f and 0 to 5% in ε33."], "phases": {"wurtzite": {"static_permittivity_33": {"r²SCAN+rVV10": 10.9, "r²SCAN": 11.0, "PBEsol": 11.52, "LDA": 11.12}, "static_permittivity_11": {"r²SCAN+rVV10": 9.59, "r²SCAN": 9.63, "PBEsol": 10.16, "LDA": 9.86}, "optical_permittivity_33": {"r²SCAN+rVV10": 5.77, "r²SCAN": 5.76, "PBEsol": 6.25, "LDA": 6.12}, "optical_permittivity_11": {"r²SCAN+rVV10": 5.46, "r²SCAN": 5.44, "PBEsol": 5.92, "LDA": 5.8}, "e33_C_per_m2": {"r²SCAN+rVV10": 0.57, "r²SCAN": 0.51, "PBEsol": 0.52, "LDA": 0.59}, "e31_C_per_m2": {"r²SCAN+rVV10": -0.68, "r²SCAN": -0.66, "PBEsol": -0.66, "LDA": -0.69}, "e15_C_per_m2": {"r²SCAN+rVV10": -0.48, "r²SCAN": -0.45, "PBEsol": -0.46, "LDA": -0.49}, "d33f_pm_per_V": {"r²SCAN+rVV10": 1.49, "r²SCAN": 1.35, "PBEsol": 1.44, "LDA": 1.52}, "e31f_C_per_m2": {"r²SCAN+rVV10": -0.87, "r²SCAN": -0.82, "PBEsol": -0.84, "LDA": -0.89}, "thickness_coupling_kt2_percent": {"r²SCAN+rVV10": 0.9, "r²SCAN": 0.7, "PBEsol": 0.7, "LDA": 0.9}, "C33_GPa": {"r²SCAN+rVV10": 382, "r²SCAN": 378, "PBEsol": 363, "LDA": 386}, "C11_GPa": {"r²SCAN+rVV10": 355, "r²SCAN": 353, "PBEsol": 335, "LDA": 354}, "C12_GPa": {"r²SCAN+rVV10": 173, "r²SCAN": 169, "PBEsol": 165, "LDA": 176}, "C13_GPa": {"r²SCAN+rVV10": 129, "r²SCAN": 125, "PBEsol": 124, "LDA": 135}, "C44_GPa": {"r²SCAN+rVV10": 72, "r²SCAN": 73, "PBEsol": 68, "LDA": 70}, "sound_speed_along_c_km_per_s": {"r²SCAN+rVV10": 8.13, "r²SCAN": 8.1, "PBEsol": 7.92, "LDA": 8.07}, "gap_eV": {"r²SCAN+rVV10": 2.86, "r²SCAN": 2.86, "PBEsol": 2.39, "LDA": 2.61, "HSE06": 3.73}, "lattice_constants_A": {"r²SCAN+rVV10": [3.138, 5.309], "r²SCAN": [3.145, 5.318], "PBEsol": [3.141, 5.318], "LDA": [3.112, 5.272]}, "what_explains_them_in_r²SCAN+rVV10": {"c_over_a": 1.692, "mean_u": 0.3704, "least_and_most_buckling_of_a_column_A": [0.57, 0.73], "volume_per_cation_site_A3": 22.64, "density_g_per_cm3": 5.839, "by_element": {"Ga": {"coordination": 4.0, "bond_A": 1.926, "bader_charge_e": 1.66, "born_charge_11_33_e": [2.62, 2.78], "shift_against_N_pm_per_MV_per_cm": 0.22, "shift_against_N_pm_per_percent_of_strain": 0.6}, "Sc": {"coordination": 4.0, "bond_A": 2.042, "bader_charge_e": 1.88, "born_charge_11_33_e": [3.07, 3.17], "shift_against_N_pm_per_MV_per_cm": 0.25, "shift_against_N_pm_per_percent_of_strain": 1.8}, "N": {"coordination": 3.9, "bond_A": 1.94, "bader_charge_e": -1.7, "born_charge_11_33_e": [-2.7, -2.84]}}, "mean_stress_in_the_plane_GPa": -12.3, "effective_polar_frequency_11_33_per_cm": [580, 547], "ions'_part_of_the_permittivity_33": {"linear": 5.13, "between fields of ±1 MV/cm": 5.13}, "with_the_ions_clamped": {"e33_C_per_m2": -1.04, "C33_GPa": 456}, "ions'_part_of_e33_C_per_m2": {"linear": 1.61, "between strains of ±0.5%": 1.61}}}}, "changes": {"from": "GaN with Sc on 16.7% of the cation sites, as a (0001) film at 0% biaxial strain", "the wurtzite phase's static permittivity along c": {"r²SCAN+rVV10": -0.8, "r²SCAN": -0.78, "PBEsol": -0.85, "LDA": -0.82, "methods_agree_on_the_sign": "yes"}, "the wurtzite phase's e33, in C/m²": {"r²SCAN+rVV10": -0.64, "r²SCAN": -0.62, "PBEsol": -0.64, "LDA": -0.65, "methods_agree_on_the_sign": "yes"}, "the wurtzite phase's d33 with its plane clamped, in pm/V": {"r²SCAN+rVV10": -2.4, "r²SCAN": -2.32, "PBEsol": -2.5, "LDA": -2.46, "methods_agree_on_the_sign": "yes"}, "the wurtzite phase's thickness coupling kt², in %": {"r²SCAN+rVV10": -3.4, "r²SCAN": -3.1, "PBEsol": -3.3, "LDA": -3.6, "methods_agree_on_the_sign": "yes"}, "the wurtzite phase's C33, in GPa": {"r²SCAN+rVV10": 72, "r²SCAN": 69, "PBEsol": 69, "LDA": 74, "methods_agree_on_the_sign": "yes"}}, "r²SCAN+rVV10_structure_of_the_wurtzite_phase": {"cell_A": [[9.414, 0.0, 0.0], [0.0, 10.87, 0.0], [0.0, 0.0, 10.619]], "fractional_positions": {"Ga": "0.0004 0.0006 0.9995; 0.1650 0.2486 0.9993; 0.9992 0.1647 0.2491; 0.1636 0.4126 0.2482; 0.9974 0.0001 0.4994; 0.1627 0.2498 0.4987; 0.9993 0.1668 0.7495; 0.1646 0.4134 0.7522; 0.0027 0.5013 0.9974; 0.1623 0.7522 0.0011; 0.0003 0.6691 0.2490; 0.1630 0.9203 0.2473; 0.9983 0.5001 0.5033; 0.1608 0.7529 0.4989; 0.9987 0.6670 0.7491; 0.1618 0.9191 0.7524; 0.3312 0.9999 0.9994; 0.4998 0.2501 0.0028; 0.3313 0.1692 0.2469; 0.5033 0.4104 0.2482; 0.5026 0.2473 0.4960; 0.3316 0.1644 0.7516; 0.3310 0.4960 0.0066; 0.4997 0.7506 0.9985; 0.5000 0.9211 0.2510; 0.5038 0.7518 0.5037; 0.5010 0.9188 0.7501; 0.8338 0.2508 0.9961; 0.6686 0.1642 0.2527; 0.6705 0.9987 0.4997; 0.8340 0.2495 0.5031; 0.6680 0.1653 0.7462; 0.8367 0.4173 0.7507; 0.6668 0.5004 0.9989; 0.8374 0.7498 0.9967; 0.8366 0.9176 0.2520; 0.6705 0.4996 0.5051; 0.8346 0.7493 0.5031; 0.6705 0.6692 0.7501; 0.8366 0.9162 0.7474", "Sc": "0.3321 0.0014 0.4997; 0.5024 0.4101 0.7535; 0.3301 0.6692 0.2447; 0.3324 0.4972 0.4957; 0.3300 0.6702 0.7540; 0.6678 0.0010 0.0001; 0.8366 0.4139 0.2508; 0.6682 0.6707 0.2509", "N": "0.9985 0.0021 0.1833; 0.1632 0.2479 0.1827; 0.9977 0.1654 0.4343; 0.1537 0.4122 0.4303; 0.9993 0.0028 0.6833; 0.1659 0.2483 0.6845; 0.9997 0.1661 0.9332; 0.1665 0.4143 0.9360; 0.0086 0.5059 0.1794; 0.1564 0.7582 0.1817; 0.9982 0.6647 0.4344; 0.1568 0.9156 0.4294; 0.0023 0.5002 0.6874; 0.1558 0.7570 0.6815; 0.0016 0.6657 0.9321; 0.1653 0.9176 0.9362; 0.3320 0.0022 0.1856; 0.5024 0.2444 0.1859; 0.3314 0.1765 0.4290; 0.5129 0.4121 0.4320; 0.3305 0.9983 0.6945; 0.4987 0.2370 0.6779; 0.3333 0.1675 0.9366; 0.4982 0.4168 0.9471; 0.3335 0.4879 0.1900; 0.5007 0.7612 0.1785; 0.3329 0.6767 0.4409; 0.5085 0.9146 0.4335; 0.3278 0.4959 0.6883; 0.5080 0.7546 0.6856; 0.3303 0.6641 0.9513; 0.4922 0.9140 0.9317; 0.6688 0.9995 0.1948; 0.8331 0.2406 0.1790; 0.6703 0.1649 0.4365; 0.8341 0.4157 0.4461; 0.6695 0.9990 0.6853; 0.8341 0.2508 0.6866; 0.6654 0.1759 0.9284; 0.8353 0.4182 0.9357; 0.6622 0.4975 0.1798; 0.8418 0.7556 0.1793; 0.6681 0.6654 0.4460; 0.8347 0.9142 0.4365; 0.6743 0.5037 0.6875; 0.8354 0.7507 0.6859; 0.6678 0.6677 0.9353; 0.8418 0.9134 0.9294"}}, "run_times": ["one phase's search with PET-MAD, and its r²SCAN+rVV10 relaxations in our DFT code (96 atoms): 117 s on 4 vCPUs (AMD EPYC).", "one phase's search with PET-MAD, and its r²SCAN+rVV10 relaxations in our DFT code (96 atoms): 120 s on 8 vCPUs (AMD EPYC).", "one phase's r²SCAN+rVV10 relaxations in our DFT code as a clamped film, with starts and steps from PET-MAD (96 atoms): 141 s on 8 vCPUs (AMD EPYC).", "r²SCAN+rVV10 relaxations and responses to fields and strains, for 1 phase, in our DFT code (96 atoms): 103 s on one H200.", "the phases relaxed again in r²SCAN, in our DFT code, with steps from PET-MAD (96 atoms): 101 s on 8 vCPUs (AMD EPYC).", "r²SCAN relaxations and responses to fields and strains, for 1 phase, in our DFT code (96 atoms): 67 s on one H200.", "the phases relaxed again in PBEsol, in our DFT code, with steps from PET-MAD (96 atoms): 72 s on 8 vCPUs (AMD EPYC).", "PBEsol relaxations and responses to fields and strains, for 1 phase, in our DFT code (96 atoms): 58 s on one H200.", "the phases relaxed again in LDA, in our DFT code, with steps from PET-MAD (96 atoms): 84 s on 8 vCPUs (AMD EPYC).", "LDA relaxations and responses to fields and strains, for 1 phase, in our DFT code (96 atoms): 73 s on one H200.", "HSE06 single points in our DFT code, with a search for lower electronic states (96 atoms): 15 s on one H200."]}